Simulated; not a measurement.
{"subject": "A step of wet etching: the Si–C bond of Si(OH)F₂–CH₂SiH₃, attacked in water by H₂SO₅, as an oxidant, with 3 further water molecules", "context": "The cluster is a free molecule that stands for one site of SiC or SiCO, with no lattice to hold it. The etchant is met in sulfuric acid with H₂O₂. Clusters and etchants are crossed systematically, so this needn't be a workable etch, and one step's rate isn't a film's etch rate.", "cluster_smiles": "O[Si:1](F)(F)[CH2:2][SiH3]", "etchant_smiles": "[OH:3][O:4]S(O)(=O)=O", "numbered_atoms": "1 is the centre, 2 leaves it, and 3 or an atom like it attacks, and parts from 4. Protons on N, O, S and halogens are free to move, so the names are of the starting forms.", "total_charge": 0, "method": {"search": "A learned potential (OrbMol-v2), with a correction for the solvent that we fitted to DFT, searched at random for the complexes, intermediates and saddles, with protons passing directly or by way of the other molecules. It kept only paths on which the named etchant breaks the named bond, though a water may bind the centre too, and which leave the cluster's other bonds whole. So an attack by another of the molecules, on another bond or on a capping group may be faster. Most of that search ran on a quicker network that we taught to copy the potential, which then refined the lowest. All structures are closed shells, so no path by way of radicals, or of the solid's own electrons and holes, was searched.", "structures_and_vibrations": "B3LYP-D4 in PySCF, in a C-PCM continuum of water with SMD's radii (but at least 2 Å for metals), then converged the lowest candidates, followed each saddle downhill to both its ends by relaxations in short steps, and gave the vibrations, by differences of its forces. Its basis is def2-SVP on H to F, and def2-TZVP on heavier atoms without the main groups' f functions, with diffuse functions on N, chalcogens and halogens. Every structure, vibration and energy here is from DFT or beyond. ", "energies": "Final energies are single points by PySCF, in the def2-TZVPD basis with density fitting, in SMD's continuum of water at 25 °C, with SMD18's radii for Br and I and at least 2 Å for each metal. Elements past Kr have def2's scalar-relativistic core potentials, and there is no other relativity, no spin–orbit coupling and no counterpoise correction. The second continuum is C-PCM, with 1.2 times the van der Waals radii (1.32 Å for H, and at least 2.4 Å for metals) and no surface tensions. The values in a vacuum are on the same structures. There most ions with two or more negative charges don't bind their last electrons, which only the basis holds in. CCSD(T) is a composite estimate of its basis limit in a vacuum, with ωB97M-V's solvation energy added: Hartree–Fock in quadruple zeta, MP2's correlation extrapolated from triple and quadruple zeta (both by PySCF), and Psi4's DLPNO-CCSD(T) less its local MP2 in triple zeta, with its normal cut-offs, but for a tight one on pairs and looser ones on triples. The bases are jun-cc-pV(n+d)Z for H, B to F and Al to Cl, cc-pwCVnZ for the d block, and aug-cc-pwCVnZ less its highest diffuse shell for the heavier p block, with core potentials from Cu on. The d block's outer cores and the heavier p block's d shells are correlated, and other cores are frozen. On 14 small reactions of ours, the local approximation was 0.014 eV (0.6% of their mean size) from canonical CCSD(T) on average, and at most 0.04 eV (3%), and bound every complex a little too weakly.", "charges_and_bond_orders": "Charges, Wiberg's bond orders (both in intrinsic atomic orbitals) and frontier levels are ωB97M-V's in SMD. Atoms are numbered by their lines in that point's own structure, and angles are in degrees.", "free_energies": "A free energy adds to each method's energy the zero-point and thermal terms of a rigid rotor and harmonic oscillator, with Grimme's free-rotor entropy for soft modes, at 1 mol/L. Each state is the lowest arrangement that was found for it, with no symmetry number or entropy of conformers, so values are for one bond. Changes of conformer and of hydrogen bonds, the moves of protons away from an intermediate's centre or within the reactants' and products' complexes, and a metal's uptake of water are all taken to be fast.", "barriers_and_rates": "The barrier is the largest rise in free energy along the path, from the separate reactants, their complex, or any intermediate that is reached before that rise's top. B3LYP-D4, with estimated thermal terms, judges which minima off the path are so reached. But where such a minimum seemed deep enough to raise the barrier, and its way in lay within about 30 kJ/mol of that top, ωB97M-V at 25 °C settles it for all methods. Every method's barrier is along the path that is lowest by ωB97M-V, which needn't be its own lowest. Rates are Eyring's, with no tunnelling or recrossing. The continuum is that of pure water at 25 °C at every temperature, which is a rough stand-in for a hot or concentrated bath, and its own entropy is counted in the energy. Bringing molecules together costs a gas's entropy here, so a barrier from the separate reactants probably grows too fast with temperature, by roughly 15 kJ/mol in 100 K, and these rates give no reliable activation energy."}, "known_errors": "These calculations missed their check against measurements, in every method. On 31 measured rates of molecules in water, ωB97M-V's barriers are 13 kJ/mol (17%) off on average, which is over a hundredfold in rate. It orders 49 of 53 clearly different pairs of molecules' rates rightly, but its differences are about as far off as the measured ones are large. Against 19 etch rates of Si, Ge and their compounds, each taken as one site's barrier, it's 27 kJ/mol (30%) off, and orders only 16 of 21 clear pairs rightly, so it doesn't predict selectivities. Its 22 activation energies are 30 kJ/mol (51%) too low on average. No molecule tested an oxidation, fluoride's attack on Si, or any bond of Si or Ge but Si–O, and nothing tested HfO₂, ZrO₂, a low-k film or any III–V compound but AlN. In our oxidations by peroxides, ωB97M-V is on average 14 kJ/mol (about 12% of the barrier) above CCSD(T) at 100 highest saddles whose O–O is over 1.7 Å, by up to 49, but on average level with it at 292 shorter ones. So a barrier with a long O–O is probably too high, and its choice between two mechanisms with unlike O–O lengths is unreliable. The products' complex is the lowest oxidised form that was found, which may lie further steps beyond the last saddle. In our own tests, three new searches in place of the one, with an earlier and less thorough way of following them up, moved 102 barriers by 4 kJ/mol (6%) on average, 13 of them by over 10, and by at most 26. Converging and vibrating the structures again in a triple-zeta basis on every atom moved 21 smaller cases' barriers by 1.2 kJ/mol (1.4%) on average, and by at most 4. The forces leave out the grid's response. Adding it, on a finer grid, moved 34 structures' free energies by 0.3 kJ/mol on average (0.4% of a typical barrier), and by at most 3.", "separate_reactants": {"about": "The zero of every level is the cluster alone at 1 mol/L, and the etchant together with its waters at 1 mol/L, each in the continuum. That leaves out the coming together of HSO₅⁻ and H₃O⁺ from a dilute bath, whose free energy is +20 kJ/mol by ωB97M-V at 1 mol/L, from three waters round each.", "cluster": {"centre": "Si2", "centre's_charge": 1.97, "centre's_neighbours": [{"atoms": "Si2–C5", "group": "CH₂(Si), which leaves", "length_ang": 1.821, "bond_order": 0.82, "charge": -1.16}, {"atoms": "Si2–O1", "group": "OH", "length_ang": 1.62, "bond_order": 0.81, "charge": -0.9, "hydrogen_bonds_accepted": 0, "angle_from_the_leaving_atom": 112}, {"atoms": "Si2–F3", "group": "F", "length_ang": 1.612, "bond_order": 0.63, "charge": -0.58, "hydrogen_bonds_accepted": 0, "angle_from_the_leaving_atom": 111}, {"atoms": "Si2–F4", "group": "F", "length_ang": 1.612, "bond_order": 0.63, "charge": -0.58, "hydrogen_bonds_accepted": 0, "angle_from_the_leaving_atom": 111}], "highest_filled_eV": -11.476, "lowest_empty_eV": 0.779}, "etchant_with_its_waters": {"molecules": "HSO₅⁻ + H₃O⁺ + 2 H₂O", "highest_filled_eV": -10.793}}, "mechanism": "oxidation in several steps", "lowest_path_found": [{"point": "the reactants' complex", "molecules": "Si₂CH₆OF₂ + HSO₅⁻ + H₃O⁺ + 2 H₂O", "free_energy_at_25_C_kJ_per_mol": {"ωB97M-V": 20.6, "PBE0-D3(BJ)": 16.4, "r²SCAN-D4": 16.7, "LC-ωPBE-D3(BJ)": 21.0, "ωB97M-V in C-PCM": 18.8}, "energy_without_thermal_terms_by_ωB97M-V_kJ_per_mol": -38.2, "centre": "Si2", "centre's_charge": 1.95, "centre's_neighbours": [{"atoms": "Si2–C5", "group": "CH₂(Si), which leaves", "length_ang": 1.826, "bond_order": 0.82, "charge": -1.16}, {"atoms": "Si2–O1", "group": "OH", "length_ang": 1.622, "bond_order": 0.79, "charge": -0.89, "hydrogen_bonds_accepted": 1, "angle_from_the_leaving_atom": 118}, {"atoms": "Si2–F3", "group": "F", "length_ang": 1.62, "bond_order": 0.61, "charge": -0.57, "hydrogen_bonds_accepted": 1, "angle_from_the_leaving_atom": 111}, {"atoms": "Si2–F4", "group": "F", "length_ang": 1.607, "bond_order": 0.64, "charge": -0.58, "hydrogen_bonds_accepted": 0, "angle_from_the_leaving_atom": 111}]}, {"point": "saddle 1", "what": "Between the two ends of its descents, Si2–O7 forms and H22 moves from O7 to O15.", "unstable_mode_per_cm": "232i", "that_mode_mostly_changes": ["O7–H22", "O15–H22"], "free_energy_at_25_C_kJ_per_mol": {"ωB97M-V": 66.1, "PBE0-D3(BJ)": 65.1, "r²SCAN-D4": 57.6, "LC-ωPBE-D3(BJ)": 63.7, "ωB97M-V in C-PCM": 74.3}, "energy_without_thermal_terms_by_ωB97M-V_kJ_per_mol": 7.3, "note": "By ωB97M-V, with the thermal terms, it lies under a neighbouring minimum, and so is no barrier from that side.", "centre": "Si2", "centre's_charge": 1.88, "centre's_neighbours": [{"atoms": "Si2–C5", "group": "CH₂(Si), which leaves", "length_ang": 1.853, "bond_order": 0.78, "charge": -1.13}, {"atoms": "Si2–O1", "group": "OH", "length_ang": 1.688, "bond_order": 0.67, "charge": -0.85, "hydrogen_bonds_accepted": 1, "angle_from_the_leaving_atom": 124}, {"atoms": "Si2–F3", "group": "F", "length_ang": 1.626, "bond_order": 0.62, "charge": -0.58, "hydrogen_bonds_accepted": 0, "angle_from_the_leaving_atom": 118}, {"atoms": "Si2–F4", "group": "F", "length_ang": 1.685, "bond_order": 0.53, "charge": -0.64, "hydrogen_bonds_accepted": 0, "angle_from_the_leaving_atom": 96}, {"atoms": "Si2–O7", "group": "O(O)", "length_ang": 1.955, "bond_order": 0.36, "charge": -0.45, "hydrogen_bonds_accepted": 1, "angle_from_the_leaving_atom": 92}], "other_changing_bonds": [{"atoms": "O7–H22", "length_ang": 1.264, "bond_order": 0.37}, {"atoms": "O15–H22", "length_ang": 1.155, "bond_order": 0.47}]}, {"point": "intermediate 1", "what": "an adduct", "molecules": "Si₂CH₆SO₆F₂²⁻ + 2 H₃O⁺ + H₂O", "free_energy_at_25_C_kJ_per_mol": {"ωB97M-V": 67.1, "PBE0-D3(BJ)": 66.1, "r²SCAN-D4": 59.1, "LC-ωPBE-D3(BJ)": 65.0, "ωB97M-V in C-PCM": 78.6}, "energy_without_thermal_terms_by_ωB97M-V_kJ_per_mol": 5.4, "centre": "Si2", "centre's_charge": 1.88, "centre's_neighbours": [{"atoms": "Si2–C5", "group": "CH₂(Si), which leaves", "length_ang": 1.856, "bond_order": 0.77, "charge": -1.13}, {"atoms": "Si2–O1", "group": "OH", "length_ang": 1.692, "bond_order": 0.66, "charge": -0.85, "hydrogen_bonds_accepted": 1, "angle_from_the_leaving_atom": 124}, {"atoms": "Si2–F3", "group": "F", "length_ang": 1.628, "bond_order": 0.62, "charge": -0.59, "hydrogen_bonds_accepted": 0, "angle_from_the_leaving_atom": 118}, {"atoms": "Si2–F4", "group": "F", "length_ang": 1.692, "bond_order": 0.52, "charge": -0.64, "hydrogen_bonds_accepted": 0, "angle_from_the_leaving_atom": 96}, {"atoms": "Si2–O7", "group": "O(O)", "length_ang": 1.926, "bond_order": 0.38, "charge": -0.47, "hydrogen_bonds_accepted": 1, "angle_from_the_leaving_atom": 92}]}, {"point": "saddle 2", "what": "Between the two ends of its descents, C5–O7 forms, Si2–C5 breaks, O7–O8 breaks and H22 moves from O13 to O11.", "unstable_mode_per_cm": "513i", "that_mode_mostly_changes": ["O7–O8", "C5–O7"], "free_energy_at_25_C_kJ_per_mol": {"ωB97M-V": 134.1, "PBE0-D3(BJ)": 118.7, "r²SCAN-D4": 87.3, "LC-ωPBE-D3(BJ)": 151.8, "ωB97M-V in C-PCM": 131.8}, "energy_without_thermal_terms_by_ωB97M-V_kJ_per_mol": 90.0, "centre": "Si2", "centre's_charge": 1.94, "centre's_neighbours": [{"atoms": "Si2–C5", "group": "CH₂(Si), which leaves", "length_ang": 1.954, "bond_order": 0.56, "charge": -1.02}, {"atoms": "Si2–O1", "group": "OH", "length_ang": 1.677, "bond_order": 0.67, "charge": -0.85, "hydrogen_bonds_accepted": 1, "angle_from_the_leaving_atom": 123}, {"atoms": "Si2–F3", "group": "F", "length_ang": 1.634, "bond_order": 0.61, "charge": -0.59, "hydrogen_bonds_accepted": 0, "angle_from_the_leaving_atom": 124}, {"atoms": "Si2–F4", "group": "F", "length_ang": 1.671, "bond_order": 0.54, "charge": -0.63, "hydrogen_bonds_accepted": 0, "angle_from_the_leaving_atom": 92}, {"atoms": "Si2–O7", "group": "O(O)", "length_ang": 1.72, "bond_order": 0.55, "charge": -0.5, "hydrogen_bonds_accepted": 0, "angle_from_the_leaving_atom": 72}], "other_changing_bonds": [{"atoms": "C5–O7", "length_ang": 2.167, "bond_order": 0.28}, {"atoms": "O7–O8", "length_ang": 1.74, "bond_order": 0.59}, {"atoms": "O11–H22", "length_ang": 1.054, "bond_order": 0.6}, {"atoms": "O13–H22", "length_ang": 1.45, "bond_order": 0.23}], "other_imaginary_modes_counted_as_real_per_cm": ["11i"]}, {"point": "the products' complex", "molecules": "SiCH₅SO₄⁻ + SiH₂O₂F₂ + H₃O⁺ + 2 H₂O", "free_energy_at_25_C_kJ_per_mol": {"ωB97M-V": -302.8, "PBE0-D3(BJ)": -301.9, "r²SCAN-D4": -299.8, "LC-ωPBE-D3(BJ)": -304.0, "ωB97M-V in C-PCM": -304.2}, "energy_without_thermal_terms_by_ωB97M-V_kJ_per_mol": -363.5, "centre": "Si2", "centre's_charge": 2.08, "centre's_neighbours": [{"atoms": "Si2–C5", "group": "CH₂(O)(Si), which leaves", "length_ang": 6.231, "bond_order": 0, "charge": -0.44}, {"atoms": "Si2–O1", "group": "OH", "length_ang": 1.618, "bond_order": 0.77, "charge": -0.9, "hydrogen_bonds_accepted": 1}, {"atoms": "Si2–F3", "group": "F", "length_ang": 1.595, "bond_order": 0.64, "charge": -0.58, "hydrogen_bonds_accepted": 0}, {"atoms": "Si2–F4", "group": "F", "length_ang": 1.597, "bond_order": 0.64, "charge": -0.58, "hydrogen_bonds_accepted": 0}, {"atoms": "Si2–O7", "group": "OH", "length_ang": 1.604, "bond_order": 0.81, "charge": -0.92, "hydrogen_bonds_accepted": 0}]}], "barrier": {"at_25_C_kJ_per_mol": {"ωB97M-V": 134.1, "PBE0-D3(BJ)": 118.7, "r²SCAN-D4": 87.3, "LC-ωPBE-D3(BJ)": 151.8, "ωB97M-V in C-PCM": 131.8}, "range_over_the_methods_kJ_per_mol": 64.5, "that_range_as_percent_of_ωB97M-V's_barrier": 48, "by_ωB97M-V_it_runs": "from the separate reactants to saddle 2", "its_parts_by_ωB97M-V_kJ_per_mol": {"energy_in_a_vacuum": 56.6, "the_continuum": 33.4, "zero_point_energy": -4.3, "thermal_enthalpy": 3.0, "minus_T_times_entropy": 45.4}, "the_same_rise_by_the_structures'_B3LYP-D4_kJ_per_mol": 115.4}, "rates": [{"celsius": 25, "barrier_by_ωB97M-V_kJ_per_mol": 134.1, "log10_of_the_rate_per_second_with_1_mol_per_L_of_etchant_with_its_parts_together": {"ωB97M-V": -10.7, "PBE0-D3(BJ)": -8.0, "r²SCAN-D4": -2.5, "LC-ωPBE-D3(BJ)": -13.8, "ωB97M-V in C-PCM": -10.3}}, {"celsius": 80, "barrier_by_ωB97M-V_kJ_per_mol": 143.5, "log10_of_the_rate_per_second_with_1_mol_per_L_of_etchant_with_its_parts_together": {"ωB97M-V": -8.4, "PBE0-D3(BJ)": -6.1, "r²SCAN-D4": -1.5, "LC-ωPBE-D3(BJ)": -11.0, "ωB97M-V in C-PCM": -8.0}}, {"celsius": 130, "barrier_by_ωB97M-V_kJ_per_mol": 152.1, "log10_of_the_rate_per_second_with_1_mol_per_L_of_etchant_with_its_parts_together": {"ωB97M-V": -6.8, "PBE0-D3(BJ)": -4.8, "r²SCAN-D4": -0.7, "LC-ωPBE-D3(BJ)": -9.1, "ωB97M-V in C-PCM": -6.5}}], "another_path": {"mechanism": "oxidation in several steps", "points": ["the reactants' complex", {"point": "saddle 3", "what": "Between the two ends of its descents, Si2–O7 forms, H23 moves from O14 to O1 and H24 moves from O7 to O13.", "unstable_mode_per_cm": "195i", "that_mode_mostly_changes": ["O13–H24", "O1–H23", "O7–H24", "O14–H23"], "free_energy_at_25_C_kJ_per_mol": {"ωB97M-V": 58.4, "PBE0-D3(BJ)": 55.4, "r²SCAN-D4": 45.0, "LC-ωPBE-D3(BJ)": 55.6, "ωB97M-V in C-PCM": 61.8}, "energy_without_thermal_terms_by_ωB97M-V_kJ_per_mol": 15.1, "centre": "Si2", "centre's_charge": 1.9, "centre's_neighbours": [{"atoms": "Si2–C5", "group": "CH₂(Si), which leaves", "length_ang": 1.846, "bond_order": 0.79, "charge": -1.13}, {"atoms": "Si2–O1", "group": "OH", "length_ang": 1.678, "bond_order": 0.67, "charge": -0.78, "hydrogen_bonds_accepted": 1, "angle_from_the_leaving_atom": 124}, {"atoms": "Si2–F3", "group": "F", "length_ang": 1.658, "bond_order": 0.55, "charge": -0.62, "hydrogen_bonds_accepted": 0, "angle_from_the_leaving_atom": 99}, {"atoms": "Si2–F4", "group": "F", "length_ang": 1.623, "bond_order": 0.62, "charge": -0.58, "hydrogen_bonds_accepted": 0, "angle_from_the_leaving_atom": 119}, {"atoms": "Si2–O7", "group": "OH(O)", "length_ang": 2.059, "bond_order": 0.3, "charge": -0.41, "hydrogen_bonds_accepted": 0, "angle_from_the_leaving_atom": 85}], "other_changing_bonds": [{"atoms": "O1–H23", "length_ang": 1.26, "bond_order": 0.35}, {"atoms": "O7–H24", "length_ang": 1.13, "bond_order": 0.5}, {"atoms": "O13–H24", "length_ang": 1.302, "bond_order": 0.34}, {"atoms": "O14–H23", "length_ang": 1.154, "bond_order": 0.47}], "other_imaginary_modes_counted_as_real_per_cm": ["18i"]}, {"point": "intermediate 2", "what": "an adduct", "molecules": "Si₂CH₇SO₆F₂⁻ + H₃O⁺ + 2 H₂O", "free_energy_at_25_C_kJ_per_mol": {"ωB97M-V": 56.4, "PBE0-D3(BJ)": 53.4, "r²SCAN-D4": 44.7, "LC-ωPBE-D3(BJ)": 53.2, "ωB97M-V in C-PCM": 60.6}, "energy_without_thermal_terms_by_ωB97M-V_kJ_per_mol": 2.2, "centre": "Si2", "centre's_charge": 1.89, "centre's_neighbours": [{"atoms": "Si2–C5", "group": "CH₂(Si), which leaves", "length_ang": 1.857, "bond_order": 0.77, "charge": -1.12}, {"atoms": "Si2–O1", "group": "OH₂", "length_ang": 1.734, "bond_order": 0.56, "charge": -0.71, "hydrogen_bonds_accepted": 0, "angle_from_the_leaving_atom": 120}, {"atoms": "Si2–F3", "group": "F", "length_ang": 1.631, "bond_order": 0.62, "charge": -0.58, "hydrogen_bonds_accepted": 0, "angle_from_the_leaving_atom": 124}, {"atoms": "Si2–F4", "group": "F", "length_ang": 1.678, "bond_order": 0.53, "charge": -0.64, "hydrogen_bonds_accepted": 0, "angle_from_the_leaving_atom": 96}, {"atoms": "Si2–O7", "group": "O(O)", "length_ang": 1.843, "bond_order": 0.46, "charge": -0.51, "hydrogen_bonds_accepted": 1, "angle_from_the_leaving_atom": 88}]}, {"point": "saddle 4", "what": "Between the two ends of its descents, C5–O7 forms, Si2–C5 breaks, O7–O8 breaks, H16 moves from O1 to O11 and H24 moves from O13 to O14.", "unstable_mode_per_cm": "547i", "that_mode_mostly_changes": ["O7–O8", "C5–O7"], "free_energy_at_25_C_kJ_per_mol": {"ωB97M-V": 153.8, "PBE0-D3(BJ)": 123.6, "r²SCAN-D4": 81.7, "LC-ωPBE-D3(BJ)": 170.9, "ωB97M-V in C-PCM": 159.1}, "energy_without_thermal_terms_by_ωB97M-V_kJ_per_mol": 106.5, "centre": "Si2", "centre's_charge": 1.96, "centre's_neighbours": [{"atoms": "Si2–C5", "group": "CH₂(Si), which leaves", "length_ang": 2.005, "bond_order": 0.49, "charge": -0.94}, {"atoms": "Si2–O1", "group": "OH₂", "length_ang": 1.698, "bond_order": 0.6, "charge": -0.74, "hydrogen_bonds_accepted": 0, "angle_from_the_leaving_atom": 119}, {"atoms": "Si2–F3", "group": "F", "length_ang": 1.644, "bond_order": 0.57, "charge": -0.6, "hydrogen_bonds_accepted": 0, "angle_from_the_leaving_atom": 91}, {"atoms": "Si2–F4", "group": "F", "length_ang": 1.622, "bond_order": 0.63, "charge": -0.58, "hydrogen_bonds_accepted": 0, "angle_from_the_leaving_atom": 128}, {"atoms": "Si2–O7", "group": "O(O)", "length_ang": 1.678, "bond_order": 0.61, "charge": -0.53, "hydrogen_bonds_accepted": 1, "angle_from_the_leaving_atom": 70}], "other_changing_bonds": [{"atoms": "O1–H16", "length_ang": 1.036, "bond_order": 0.61}, {"atoms": "C5–O7", "length_ang": 2.126, "bond_order": 0.36}, {"atoms": "O7–O8", "length_ang": 1.847, "bond_order": 0.48}, {"atoms": "O11–H16", "length_ang": 1.484, "bond_order": 0.2}, {"atoms": "O13–H24", "length_ang": 1.407, "bond_order": 0.26}, {"atoms": "O14–H24", "length_ang": 1.075, "bond_order": 0.57}]}, "the products' complex"], "barrier_at_25_C_kJ_per_mol": {"ωB97M-V": 153.8, "PBE0-D3(BJ)": 123.6, "r²SCAN-D4": 81.7, "LC-ωPBE-D3(BJ)": 170.9, "ωB97M-V in C-PCM": 159.1}}, "net_reaction": {"about": "That bond's reaction with the neutral reagent, between separate molecules in the continuum with no explicit water, each at 1 mol/L but for water, which is pure. The path's own products may differ from these, as by taking up water. Against eight measured equilibria, ωB97M-V's net reactions are 28 kJ/mol (109%) too favourable for the four in which HF replaces a borate's OH, and 6 (47%) off on average for the rest.", "smiles": "O=S(=O)(O)OO + O[Si](F)(F)C[SiH3] >> O=S(=O)(O)O + O[Si](F)(F)OC[SiH3]", "free_energy_at_25_C_kJ_per_mol": {"ωB97M-V": -318.2, "PBE0-D3(BJ)": -310.9, "r²SCAN-D4": -307.6, "LC-ωPBE-D3(BJ)": -318.4, "CCSD(T)": -325.9, "ωB97M-V in C-PCM": -319.6}, "energy_without_thermal_terms_by_ωB97M-V_kJ_per_mol": -323.3}, "starts_in_the_search": 7705, "series": ["Si–CH₂SiH₃, with OH or F on the centre, in which what changes is the number of F groups on the centre", "Si(OH)F₂–CH₂SiH₃ with each etchant"], "structures_ang": {"the separate cluster": ["O -2.133 -0.373 -1.530", "Si -1.218 0.187 -0.316", "F -1.182 1.797 -0.374", "F -1.950 -0.107 1.090", "C 0.461 -0.518 -0.341", "Si 1.703 0.136 0.915", "H -3.053 -0.086 -1.651", "H 0.880 -0.361 -1.351", "H 0.367 -1.610 -0.201", "H 1.187 -0.039 2.296", "H 1.958 1.580 0.682", "H 2.980 -0.606 0.781"], "the reactants' complex": ["O 1.068 0.235 -1.747", "Si -0.132 1.300 -1.508", "F -1.447 0.490 -1.019", "F -0.570 1.778 -2.978", "C 0.211 2.729 -0.424", "Si -1.225 3.423 0.577", "O -0.273 -0.362 2.548", "O 0.606 0.076 1.498", "S 2.064 -0.708 1.584", "O 1.763 -2.133 1.489", "O 2.683 -0.329 2.830", "O 2.671 -0.141 0.387", "O 0.386 -2.358 -2.443", "O -1.974 -1.588 0.826", "O -0.097 -3.126 -0.089", "H 1.720 0.076 -1.017", "H 0.618 3.535 -1.059", "H 1.008 2.445 0.284", "H -0.780 4.636 1.307", "H -1.704 2.419 1.558", "H -2.352 3.790 -0.318", "H 0.663 -2.799 0.480", "H -2.135 -0.887 0.169", "H 0.701 -1.432 -2.324", "H 1.119 -2.837 -2.861", "H -2.845 -1.937 1.078", "H -0.956 -0.860 2.019", "H 0.109 -2.840 -1.074", "H -0.904 -2.596 0.225"], "saddle 1": ["O -0.306 -0.152 1.823", "Si 0.736 -1.344 1.237", "F 2.326 -1.012 1.303", "F 0.755 -2.157 2.713", "C 0.196 -2.790 0.213", "Si -1.644 -3.151 0.243", "O 0.636 -0.141 -0.301", "O 1.722 -0.223 -1.226", "S 2.346 1.314 -1.445", "O 2.520 1.862 -0.098", "O 3.575 0.983 -2.129", "O 1.355 2.030 -2.221", "O 0.328 2.302 1.306", "O -1.438 3.020 -0.492", "O -1.401 0.525 -1.415", "H -0.658 -0.316 2.713", "H 0.498 -2.663 -0.839", "H 0.695 -3.693 0.604", "H -2.427 -2.039 -0.349", "H -1.940 -4.386 -0.530", "H -2.116 -3.356 1.638", "H -0.422 0.161 -0.923", "H 1.186 2.193 0.783", "H 0.037 1.353 1.558", "H -0.365 2.648 0.651", "H -2.283 3.366 -0.157", "H -1.101 3.694 -1.106", "H -1.495 1.491 -1.167", "H -1.314 0.481 -2.384"], "intermediate 1": ["O -0.267 -0.267 1.764", "Si 0.830 -1.369 1.096", "F 2.412 -1.003 1.214", "F 0.865 -2.279 2.522", "C 0.334 -2.772 -0.012", "Si -1.501 -3.149 -0.028", "O 0.700 -0.092 -0.340", "O 1.817 -0.060 -1.234", "S 2.353 1.517 -1.342", "O 1.331 2.228 -2.082", "O 2.483 1.986 0.040", "O 3.606 1.303 -2.030", "O 0.249 2.233 1.418", "O -1.587 2.953 -0.322", "O -1.315 0.619 -1.514", "H -0.610 -0.513 2.637", "H 0.646 -2.581 -1.051", "H 0.838 -3.690 0.334", "H -2.286 -1.996 -0.543", "H -1.790 -4.318 -0.900", "H -1.993 -3.457 1.340", "H -0.410 0.246 -1.000", "H 1.119 2.201 0.903", "H 0.003 1.253 1.603", "H -0.456 2.585 0.784", "H -2.451 3.186 0.057", "H -1.337 3.703 -0.889", "H -2.057 0.019 -1.319", "H -1.527 1.516 -1.105"], "saddle 2": ["O -0.626 -0.434 2.217", "Si -1.639 0.493 1.254", "F -1.502 2.088 1.580", "F -2.968 0.326 2.254", "C -2.609 -0.231 -0.280", "Si -2.056 -0.456 -2.057", "O -0.584 0.517 -0.104", "O 0.975 1.220 0.220", "S 1.978 0.697 -0.815", "O 3.203 1.424 -0.592", "O 1.386 1.028 -2.199", "O 2.082 -0.750 -0.774", "O 0.303 3.281 -2.338", "O 1.046 -2.108 1.257", "O 2.868 -2.560 2.989", "H -0.976 -0.695 3.083", "H -3.481 0.449 -0.283", "H -2.893 -1.217 0.127", "H -1.735 0.839 -2.702", "H -3.192 -1.050 -2.818", "H -0.915 -1.392 -2.180", "H 0.957 1.988 -2.269", "H 0.515 3.757 -3.157", "H 3.399 -1.768 3.178", "H -0.661 3.149 -2.359", "H 0.372 -1.452 1.670", "H 1.449 -1.638 0.471", "H 1.797 -2.280 1.941", "H 3.507 -3.225 2.683"], "the products' complex": ["O -0.608 1.474 -2.497", "Si 0.441 2.690 -2.689", "F 0.603 3.077 -4.229", "F -0.243 3.980 -2.041", "C 1.032 -1.673 1.720", "Si -0.077 -2.792 2.769", "O 1.907 2.423 -2.094", "O 0.478 -1.565 0.377", "S 1.419 -0.920 -0.770", "O 2.555 -1.797 -0.930", "O 1.779 0.416 -0.272", "O 0.512 -0.874 -1.911", "O -2.117 1.320 -0.266", "O -0.114 1.885 1.184", "O -2.326 -1.207 -0.130", "H -0.244 0.555 -2.361", "H 1.107 -0.666 2.160", "H 2.044 -2.105 1.664", "H 0.510 -2.835 4.129", "H -0.115 -4.153 2.183", "H -1.451 -2.236 2.824", "H 2.000 1.745 -1.381", "H -2.267 0.296 -0.185", "H -1.343 1.555 0.389", "H -1.723 1.459 -1.169", "H 0.613 1.382 0.756", "H -0.162 1.547 2.093", "H -2.815 -1.525 0.647", "H -1.393 -1.457 0.031"], "saddle 3": ["O -0.278 1.924 0.946", "Si 0.934 1.144 0.087", "F 1.924 2.472 0.148", "F 1.911 0.221 0.996", "C 0.904 0.909 -1.744", "Si 2.452 0.131 -2.476", "O -0.334 -0.477 0.144", "O -0.565 -1.006 1.464", "S -2.187 -0.847 1.840", "O -2.912 -1.657 0.879", "O -2.161 -1.347 3.193", "O -2.451 0.583 1.701", "O 0.063 -2.496 -1.151", "O -0.263 4.185 1.791", "O -1.861 -4.031 -0.184", "H -1.133 1.476 1.191", "H 0.810 1.913 -2.192", "H 0.037 0.320 -2.081", "H 3.645 0.963 -2.178", "H 2.679 -1.227 -1.920", "H 2.310 0.018 -3.950", "H -0.599 -3.168 -0.806", "H -0.238 3.108 1.376", "H -0.116 -1.403 -0.465", "H 0.948 -2.855 -0.977", "H 0.415 4.283 2.486", "H -0.029 4.817 1.085", "H -1.582 -4.648 0.510", "H -2.321 -3.305 0.288"], "intermediate 2": ["O -1.715 -0.662 0.598", "Si -1.279 0.063 -0.916", "F -1.841 1.579 -1.136", "F -2.681 -0.598 -1.557", "C -0.119 -0.805 -2.077", "Si 0.323 -2.545 -1.528", "O 0.205 0.751 -0.067", "O -0.094 1.649 1.035", "S 0.537 1.037 2.440", "O 0.112 2.059 3.365", "O -0.117 -0.264 2.603", "O 1.971 0.919 2.245", "O 1.989 2.143 -1.260", "O 3.461 2.618 0.680", "O -3.772 -2.018 1.020", "H -1.136 -0.597 1.419", "H 0.829 -0.262 -2.215", "H -0.609 -0.882 -3.062", "H 1.188 -3.203 -2.541", "H 1.056 -2.515 -0.236", "H -0.898 -3.372 -1.349", "H 1.252 1.557 -0.845", "H -2.580 -1.237 0.759", "H 2.664 2.383 -0.466", "H 2.459 1.600 -1.919", "H 3.402 3.544 0.967", "H 3.000 2.090 1.374", "H -3.673 -2.929 0.694", "H -3.934 -2.105 1.975"], "saddle 4": ["O -1.786 -0.581 0.756", "Si -1.376 0.082 -0.753", "F -2.510 -0.793 -1.561", "F -2.133 1.494 -1.007", "C 0.098 -0.751 -1.828", "Si 0.239 -2.566 -1.330", "O 0.108 0.705 -0.279", "O -0.028 1.904 1.119", "S 0.558 1.234 2.382", "O 0.393 2.211 3.448", "O -0.211 -0.010 2.631", "O 1.974 0.900 2.129", "O 1.844 2.515 -1.378", "O 3.408 2.284 0.529", "O -3.639 -2.142 1.275", "H -1.178 -0.394 1.574", "H 1.128 -0.369 -1.846", "H -0.333 -0.546 -2.825", "H 1.077 -3.251 -2.347", "H 0.912 -2.638 -0.012", "H -1.078 -3.238 -1.245", "H 1.139 1.878 -1.110", "H -2.592 -1.244 0.952", "H 2.791 2.393 -0.344", "H 2.197 2.184 -2.219", "H 4.196 1.762 0.290", "H 2.859 1.733 1.202", "H -4.507 -1.785 1.021", "H -3.548 -2.971 0.776"]}, "run_times": ["search by a learned potential (OrbMol-v2) plus a model of solvation (29 atoms): 731 s on 32 vCPUs (AMD EPYC).", "convergence of saddles, with the descents to their ends, by B3LYP-D4 in C-PCM water, in PySCF, 5 runs (29 atoms): 910 to 1,930 s each on 16 vCPUs (AMD EPYC, Intel Xeon).", "relaxation of the lowest candidates by B3LYP-D4 in C-PCM water, in PySCF, 4 runs (29 atoms): 451 to 883 s each on 16 vCPUs (AMD EPYC).", "vibrations by B3LYP-D4 in C-PCM water, in PySCF, 8 runs (29 atoms): 630 to 1,294 s each on 32 vCPUs (AMD EPYC, Intel Xeon).", "def2-TZVPD single points in PySCF, in four functionals in SMD water, and in ωB97M-V also in C-PCM and a vacuum, 9 runs (29 atoms): 930 to 1,293 s each on 8 vCPUs (AMD EPYC, Intel Xeon).", "search by a learned potential (OrbMol-v2) plus a model of solvation, 3 runs (12 to 17 atoms): 79 to 750 s each on 16 vCPUs (AMD EPYC).", "relaxation of the lowest candidates by B3LYP-D4 in C-PCM water, in PySCF, 4 runs (7 to 13 atoms): 51 to 162 s each on 4 vCPUs (AMD EPYC).", "vibrations by B3LYP-D4 in C-PCM water, in PySCF, 3 runs (7 to 12 atoms): 86 to 220 s each on 4 vCPUs (AMD EPYC).", "relaxation of the lowest candidates by B3LYP-D4 in C-PCM water, in PySCF (17 atoms): 199 s on 8 vCPUs (AMD EPYC).", "vibrations by B3LYP-D4 in C-PCM water, in PySCF, 2 runs (13 to 17 atoms): 111 to 281 s each on 16 vCPUs (AMD EPYC).", "search by a learned potential (OrbMol-v2) plus a model of solvation, 2 runs (7 to 8 atoms): 141 to 193 s each on 4 vCPUs (AMD EPYC).", "def2-TZVPD single points in PySCF, in four functionals in SMD water, and in ωB97M-V also in C-PCM and a vacuum, 5 runs (7 to 17 atoms): 83 to 347 s each on 4 vCPUs (AMD EPYC, Intel Xeon)."]}